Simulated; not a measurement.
{"formula": "Fe3(PO4)2·4H2O", "space_group": "P2_1/c", "property": "band gap and magnetic moments under pressure", "method": {"name": "r²SCAN+U (U = 2.5 eV on Fe), from cells of slightly less and more volume with the shape and atoms relaxed, at 0 K", "program": "dft", "known_error": "In our tests of r²SCAN on nine mostly stiff crystals without moments, the gap's dE/d ln V was on average 1.0 eV from the measured one and its dE/dP 7 meV per GPa, though a soft crystal's error per GPa can be many times that, and those tests say nothing of a magnet's slopes."}, "notes": ["The remaining notes are on the crystal's structure and ground state.", "In our tests on oxides, the gap in r²SCAN with a U missed measured ones by 0.5 eV on average, and was about as often too wide as too narrow.", "r²SCAN+U can choose the wrong magnetic order, or give one to a crystal that really has none."], "caution": "Some of these results are doubtful; see the notes after them.", "values": {"gap_slope_with_pressure_meV_per_GPa": null, "gap_slope_with_log_volume_eV": null, "least_direct_gap_slope_with_log_volume_eV": -1.37, "log_moment_slope_with_log_volume": 0.02, "hydrostatic_bulk_modulus_GPa": 67.9}, "structure": {"cell": {"a": 9.263, "b": 4.682, "c": 10.545, "beta": 100.67}, "sites": [["Fe", "2a", 0, 0, 0], ["Fe", "4e", 0.3302, 0.0743, 0.1719], ["H", "4e", 0.0581, 0.0677, 0.6458], ["H", "4e", 0.0906, 0.2119, 0.2626], ["H", "4e", 0.3872, 0.5627, 0.3291], ["H", "4e", 0.4444, 0.2105, 0.908], ["P", "4e", 0.2377, 0.5339, 0.9512], ["O", "4e", 0.0979, 0.1504, 0.4073], ["O", "4e", 0.1006, 0.2433, 0.17], ["O", "4e", 0.1993, 0.71, 0.5313], ["O", "4e", 0.2901, 0.6438, 0.8291], ["O", "4e", 0.3589, 0.1462, 0.533], ["O", "4e", 0.4525, 0.1071, 0.8279]], "relaxed_in": "r²SCAN+U (U = 2.5 eV on Fe)", "starting_structure": "a measured one from the Crystallography Open Database"}, "ground_state": {"method": "r²SCAN+U", "program": "dft", "energy_above_hull_meV_per_atom": 0, "band_gap_eV": 3.5, "magnetic_order": "antiferromagnetic"}, "notes_on_the_results": {"notes": ["With 2% less and more volume (steps of 0.02 in ln V), and the shape and atoms relaxed, in the same magnetic order, the pressure changes by +1.45 and −1.27 GPa, which is a bulk modulus of 67.9 GPa. Each 1% of volume changes a by 0.42%, b by 0.32% and c by 0.19%, and the angles too.", "The r²SCAN+U gap changes by +22 meV when squeezed and by −31 meV when stretched. Those make no single slope, as the bottom of the conduction bands moves to another k-point when squeezed. The squeezed side alone gives a dE/d ln V of −1.09 eV and the stretched side −1.57, and neither counts as a result.", "The least direct gap changes by +24 meV when squeezed and by −31 meV when stretched, so its dE/d ln V is −1.37 eV and its dE/dP is 20.1 meV per GPa.", "The integral of the spin density's size, which is 0.48 μB per atom, changes by −0.04% when squeezed and by +0.04% when stretched, so d ln m/d ln V is 0.02."]}, "run_times": {"this_property": ["r²SCAN+U relaxation in a fixed cell, 7 runs (50 atoms, 90 k-points, spin-polarised): from 2.5 min (4 steps) to 5.4 min (7 steps) on 16 vCPUs (AMD EPYC), summing to 26 min.", "r²SCAN+U single point with band energies, 3 runs (50 atoms, 90 k-points, spin-polarised): from 67 s (bands at 50 k-points) to 73 s (bands at 45 k-points) on 16 vCPUs (AMD EPYC), summing to 3.5 min.", "Together these used 7.8 vCPU-hours."]}}